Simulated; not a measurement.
{"formula": "Cu2Cr3NbS8", "space_group": "Pmna", "property": "magnetic ground state among collinear orders", "method": {"name": "r²SCAN", "program": "dft", "known_error": "On metals of V to Ni other than oxides and halides in our tests, it told rightly whether a magnet has a net moment or is an antiferromagnet in 82 of 96, made strong magnets' net moments 14% too large on average, and gave moments to 13 of 22 that have no magnetic order. Its competing phases and elements may have used any of our builds. Put on one zero, their energies agreed within 0.13 meV per atom in nine of ten, but about one magnetic run in fifty ended in another state."}, "notes": ["The moments are spins alone, and a site's is that within a sphere whose radius is about 0.4 of its atom's shortest bond.", "A label such as Cr2 counts that element's sites, in the structure's order.", "Plain r²SCAN's moments in the antiferromagnetic metals that we tested were about right where the measured ones are large, but 1 to 2 μB too high where those are about 2 μB or less. Plain r²SCAN also gives moments, small or large, to many metals that have no magnetic order."], "caution": "Some of these results are doubtful; see the notes after them.", "values": {"magnetic_order": "antiferromagnetic", "kind_of_order_is_decided_in_this_method": true, "net_moment_μB_per_formula_unit": 0.0, "site_moments_μB": {"Cr2": [2.73, -2.73], "Cr1": [2.71, -2.71], "S1": [0.07, -0.07], "S3": [0.04, -0.04], "S2": [0.03, -0.03]}, "list_of_orders": [{"order": "the ground state's order (spins opposed in none of the Cr1–Cr2 pairs at 3.53 Å, all at 6.03 Å and none of the Cr1–Cr1 pairs at 6.11 Å)", "energy_meV_per_magnetic_atom": -8.6}, {"order": "parallel spins", "energy_meV_per_magnetic_atom": 0}, {"order": "spins opposed in half of the Cr1–Cr2 pairs at 3.53 Å, half at 6.03 Å and none of the Cr1–Cr1 pairs at 6.11 Å", "energy_meV_per_magnetic_atom": 0.5}, {"order": "spins opposed in all of the Cr1–Cr2 pairs at 3.53 Å, none at 6.03 Å and none of the Cr1–Cr1 pairs at 6.11 Å", "energy_meV_per_magnetic_atom": 14.7}]}, "structure": {"cell": {"a": 7.098, "b": 6.964, "c": 9.931}, "sites": [["Cu", "4h", 0, 0.2335, 0.3744], ["Cr", "2a", 0, 0, 0], ["Cr", "4g", 0.25, 0.7438, 0.25], ["Nb", "2d", 0, 0.5, 0], ["S", "4h", 0, 0.0258, 0.7595], ["S", "4h", 0, 0.4954, 0.7526], ["S", "8i", 0.2409, 0.2456, 0.9934]], "relaxed_in": "r²SCAN", "starting_structure": "a calculated one from the Materials Project"}, "ground_state": {"method": "r²SCAN", "program": "dft", "energy_above_hull_meV_per_atom": 0}, "notes_on_the_results": {"notes": ["By their coarse meshes of k-points, the list's energies can be several meV off.", "The crystal's relaxation began in space group P222_1 with 28 atoms in the primitive cell, and ended within 0.03 Å of the higher symmetry of space group Pmna.", "Spins are parallel out to 3.55 Å, and opposed in all of the Cr1–Cr2 pairs at 6.01 Å and in all of the Cr2–Cr2 pairs at 6.02 Å. The spins form (010) layers 1.8 to 3.4 Å apart, three up and three down.", "This is the lowest state found from 18 collinear starts. The list's distances and energies, per Cr, are from rougher runs with fewer k-points, on the structure relaxed from parallel spins. With the two compared states relaxed and with the full k-points, this state lies 9.1 meV per Cr below parallel spins. The list leaves out further states, from +0.9 up.", "The ground state's bands, in r²SCAN, touch or overlap only slightly, and that functional can close a real gap."]}}